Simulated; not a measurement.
{"formula": "V2Se", "space_group": "C2/m", "property": "relaxed structure and formation energy", "method": {"name": "r²SCAN", "program": "dft", "known_error": "On magnetic metals in our tests, it missed measured formation enthalpies by 0.08 eV per atom and volumes by 2% on average. Its competing phases and elements may have used any of our builds. Put on one zero, their energies agreed within 0.13 meV per atom in nine of ten, but about one magnetic run in fifty ended in another state."}, "notes": ["The hull is built from a list of measured and predicted phases of these elements, in the same method. Most of those were relaxed by a learned potential and then loosely by DFT, which in a few left the potential's cell as it was.", "In our tests the cohesive energies of 22 transition metals missed by 0.4 eV per atom on average, and a compound carries its elements' errors in proportion.", "The states at the Fermi level are averaged over about 0.1 eV.", "A label such as V1 counts that element's sites, in the structure's order.", "The formation energy is relative to bcc V and trigonal Se.", "r²SCAN can give a metal moments that are too large, or that the real one lacks, and can choose the wrong order.", "r²SCAN's large moments on V made several metals' volumes over 5% too large in our tests."], "values": {"formation_energy_eV_per_atom": -0.592, "energy_above_hull_meV_per_atom": 115, "cohesive_energy_eV_per_atom": 4.55, "band_gap_eV": 0.0, "states_at_fermi_level_per_eV_per_atom": 0.5, "unenhanced_sommerfeld_coefficient_mJ_per_K2_per_mol_of_atoms": 1.19, "density_g_per_cm3": 6.29, "volume_Å3_per_atom": 15.91, "magnetic_order": "antiferromagnetic", "kind_of_order_is_decided_in_this_method": true, "net_moment_μB_per_formula_unit": 0.0, "dimensions_of_bonding": 3, "is_polar": false, "nearest_neighbours_Å": {"V–Se": 2.49, "V–V": 2.61}, "neighbours": {"V1": "2 Se at 2.50 Å and 11 V at 2.61 to 3.29 Å", "V2": "5 Se (2 at 2.49, 1 at 2.54 and 2 at 2.55 Å) and 8 V at 2.70 to 3.29 Å", "V3": "12 V at 2.62 to 3.29 Å and 2 Se at 2.64 and 2.66 Å", "V4": "3 Se (2 at 2.56 and 1 at 2.63 Å) and 11 V at 2.61 to 3.38 Å", "Se1": "6 V at 2.49 to 2.64 Å", "Se2": "6 V at 2.50 to 2.66 Å"}, "lowest_mixture_of_other_formulas": [{"formula": "VSe", "space_group": "P6_3/mmc", "share_of_atoms": 0.667, "formation_energy_eV_per_atom": -1.059, "structure_is_from": "the Materials Project"}, {"formula": "V", "share_of_atoms": 0.333}], "energy_above_that_mixture_meV_per_atom": 115}, "structure": {"cell": {"a": 13.33, "b": 3.294, "c": 8.713, "beta": 86.57}, "sites": [["V", "4i", 0.0834, 0, 0.0871], ["V", "4i", 0.2104, 0, 0.3618], ["V", "4i", 0.2618, 0, 0.883], ["V", "4i", 0.4099, 0, 0.1451], ["Se", "4i", 0.1489, 0, 0.6435], ["Se", "4i", 0.4278, 0, 0.6973]], "relaxed_in": "r²SCAN", "before_relaxation": {"source": "a calculated one from the Alexandria database", "space_group": "C2/m", "cell": {"a": 13.314, "b": 3.201, "c": 8.693, "beta": 91.04}, "sites": [["V", "4i", 0.0805, 0, 0.0658], ["V", "4i", 0.2105, 0, 0.3646], ["V", "4i", 0.2615, 0, 0.8828], ["V", "4i", 0.3986, 0, 0.1597], ["Se", "4i", 0.1447, 0, 0.6292], ["Se", "4i", 0.4259, 0, 0.7106]]}}, "notes_on_the_results": {"notes": ["DFT reaches this structure both by itself and after a learned potential has taken the relaxation's first steps. No distortion of lower symmetry was looked for, except any that an order of spins or orbitals brings, so the crystal may be unstable against one.", "Through its 2 to 5 Se, each V shares edges with 1 to 8 V, and corners with 6 to 13 V (V–Se–V 62 to 140°).", "An estimate puts this formula's other structure higher. It rests on a stored DFT result in the DFT code's r²SCAN+rVV10, shifted by a fit to the scale of the DFT code's r²SCAN. Only the shift depends on a structure that a learned potential relaxed. The nearest is in space group P4/nmm, and is estimated to lie about 60 meV per atom higher.", "The relaxed crystal is itself among the listed phases, one built by analogy."]}, "run_times": {"relaxation_and_ground_state": ["The learned potential PET-OMat, first guess at the structure, which DFT may not use (12 atoms): 10 s on 4 vCPUs (AMD EPYC).", "r²SCAN single point, 2 runs (12 atoms, 60 k-points, spin-polarised): 68 s to 1.7 min each on 4 vCPUs (AMD EPYC).", "r²SCAN single point, 101 runs (spin-polarised, light settings): from 52 s (12 atoms, 240 k-points) to 7.4 min (24 atoms, 160 k-points) on 16 vCPUs, summing to 3.9 h.", "r²SCAN relaxation, 8 runs (spin-polarised): from 23 s (12 atoms, 80 k-points, 7 steps) to 84 s (24 atoms, 96 k-points, 10 steps) on 16 vCPUs (AMD EPYC), summing to 7.1 min.", "r²SCAN single point, 3 runs (12 atoms): from 22 s (270 k-points, light settings) to 35 s (60 k-points, spin-polarised) on 4 vCPUs (AMD EPYC), summing to 80 s.", "r²SCAN single point, 50 runs (spin-polarised): from 14 s (12 atoms, 320 k-points, light settings) to 93 s (12 atoms, 480 k-points) on 16 vCPUs, summing to 25 min.", "r²SCAN relaxation (12 atoms, 225 k-points, spin-polarised, 10 steps): 6.0 min on 16 vCPUs (AMD EPYC).", "r²SCAN single point with band energies (24 atoms, 240 k-points, bands at 187 k-points, spin-polarised): 1.9 min on 16 vCPUs (AMD EPYC).", "Together these used 73 vCPU-hours."]}}